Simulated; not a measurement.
{"formula": "Ag2HgSnSeS3", "space_group": "Cm", "property": "piezoelectric response", "method": {"name": "r²SCAN+rVV10, from the Berry phases and stresses of strained cells, the Born charges and the vibrations at Γ, at 0 K, with the response to a field in r²SCAN", "program": "dft", "known_error": "In our tests of r²SCAN on three crystals like wurtzite, d₃₃ was 2 to 20% from the measured one, and a soft crystal's coefficients, or those whose electrons' and atoms' parts largely cancel, can be much further off."}, "notes": ["The coefficients are the independent ones of one domain, in Voigt's notation, with x along a and y in the plane of a and b. e is for a held strain, and d for a free crystal.", "The values leave out spin–orbit coupling.", "The remaining notes are on the crystal's structure and ground state.", "The ground state's two gaps alone don't show whether spin–orbit coupling has inverted the bands.", "r²SCAN+rVV10 puts Cu's and Ag's filled d levels too high, so such a compound's gap is typically 0.6 to 1.1 eV too narrow, and can close."], "caution": "Some of these results are doubtful; see the notes after them.", "values": {"largest_longitudinal_e_C_per_m2": null, "largest_longitudinal_d_pC_per_N": null, "largest_shear_d_pC_per_N": null, "size_of_hydrostatic_d_pC_per_N": null, "largest_longitudinal_g_mV_m_per_N": null, "largest_thickness_coupling_k2_percent": null, "largest_shear_thickness_coupling_k2_percent": null, "largest_clamped_film_e31f_C_per_m2": null, "largest_harvesting_figure_GPa": null, "e_C_per_m2": null, "d_pC_per_N": null}, "structure": {"cell": {"a": 8.246, "b": 8.095, "c": 7.248, "beta": 124.23}, "sites": [["Ag", "4b", 0, 0.2254, 0], ["Hg", "2a", 0.466, 0, 0.4846], ["Sn", "2a", 0.9735, 0, 0.4836], ["Se", "2a", 0.3462, 0, 0.7523], ["S", "2a", 0.8483, 0, 0.7147], ["S", "4b", 0.3643, 0.2616, 0.2386]], "relaxed_in": "r²SCAN+rVV10", "starting_structure": "a calculated one from the Open Quantum Materials Database"}, "ground_state": {"method": "r²SCAN+rVV10", "program": "dft", "energy_above_hull_meV_per_atom": 31, "magnetic_order": "none"}, "notes_on_the_results": {"notes": ["The numbers that follow are only as calculated, and are too unsure to count as results. In r²SCAN+rVV10 the least direct gap is only 0.19 eV, which is too small for us to rely on the response to a field.", "Piezoelectric stress coefficients, with x along a and y in the plane of a and b: e₁₁ = 0.17, e₁₂ = 0.51, e₁₃ = 0.35, e₁₅ = 0.35, e₂₄ = −0.48, e₂₆ = 0.05, e₃₁ = 0.38, e₃₂ = −0.24, e₃₃ = 0.06 and e₃₅ = −0.02 C/m².", "Elastic constants, with the atoms free and no field: C₁₁ = 81.1, C₁₂ = 33.1, C₁₃ = 49.8, C₂₂ = 65.8, C₂₃ = 42.6, C₃₃ = 63.6, C₄₄ = 18.0, C₅₅ = 15.5, C₆₆ = 5.9, C₁₅ = 1.6, C₂₅ = 2.7, C₃₅ = 2.3 and C₄₆ = 0.4 GPa.", "The longitudinal e is largest in size along (x, y, z) = (0.81, 0.00, 0.59), at +0.61 C/m². Of that, −0.74 comes from the electrons with the atoms held, and +1.35 from the atoms' shifts.", "A plate's most nearly longitudinal thickness vibration has a coupling k² of up to 3.1%, with the plate's normal along (x, y, z) = (0.78, 0.00, 0.63). Along it, the static permittivity with the cell held is 15.7, and the stiffness against stretching is 82 GPa. A shear thickness vibration's k² is up to 7.5%, with the normal along (x, y, z) = (−0.55, 0.46, 0.70).", "In a film that its substrate holds in the plane, the transverse coefficient e₃₁,f, which is the charge on its faces for a stretch in the plane, is up to 0.68 C/m² in size, with the film's normal along (x, y, z) = (−0.89, 0.00, 0.46). The harvesting figure e₃₁,f²/ε is up to 3.4 GPa, with the normal along (x, y, z) = (−0.87, 0.00, 0.49), where the film's relative permittivity is 15.1.", "In size, the largest longitudinal d is 14.1 pC/N, along (x, y, z) = (−0.16, 0.83, 0.54). The largest voltage coefficient g of a plate with electrodes on its faces, which is d over the free crystal's permittivity, both along its normal, is 93.5 mV m/N, along (x, y, z) = (−0.14, 0.78, 0.60). The largest shear coefficient of any cut is 28.4 pC/N in size, with the field along b, and the shear in a plane that contains the field. The hydrostatic coefficient is too unsure to count as a result, since a small error in the forces would change it by more than a quarter.", "Those oversensitive figures came out as follows: the hydrostatic coefficient 6.4 pC/N."]}, "run_times": {"this_property": ["r²SCAN+rVV10 finite-difference Γ-point phonons with their ground state, 2 runs (8 atoms): 9.8 min (200 k-points) and 21 min (800 k-points) on 16 vCPUs (Intel Xeon).", "r²SCAN DFPT permittivity and Born charges with their ground state (8 atoms, 200 k-points, 9,600-point k-mesh for the field's response in a reduced basis): 2.3 h on 32 vCPUs (Intel Xeon).", "r²SCAN+rVV10 single point with Berry-phase polarisation, 9 runs (8 atoms, 8×8×8 k-mesh): 36 s to 1.7 min each on 16 vCPUs (AMD EPYC), summing to 10 min.", "Together these used 83 vCPU-hours."]}}